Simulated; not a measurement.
{"formula": "KY3F10", "space_group": "Fm-3m", "property": "lattice thermal conductivity", "of": {"temperature_K": 300}, "method": {"name": "the phonons' Boltzmann equation with three-phonon, four-phonon and isotope scattering, and wave-like tunnelling between branches, on forces from r²SCAN", "program": "The DFT code, phono3py 4.13 and FourPhonon 1.3, with our own scripts for the force constants", "known_error": "In our test of r²SCAN near 300 K on 44 crystals that are bonded in three dimensions, it lay typically 13% above single crystals' measured values and 50% above polycrystals', and one in ten was off by a factor of 2."}, "notes": ["The conductivity is a mean over directions, for the perfect lattice as it is at 0 K, whether or not that survives to this temperature.", "The force constants were fitted to the forces in 28 randomly displaced supercells, with Born charges found by perturbation theory with r²SCAN.", "The strongest bonds set the cubic forces' share, which says little of a loosely held atom.", "The carriers' medians are weighted by the heat that each mode carries, and that of the free path needn't be the product of the other two. These medians follow whichever modes still carry the heat, so more scattering can raise them.", "Branches are counted from the lowest at each wavevector.", "The phonons' mesh has 125 wavevectors, and a listed mode's share of the heat is that of all its equivalent wavevectors together. The modes nearest Γ also stand for the longer waves that the mesh misses, so their shares, and those of the lowest frequencies, depend on the mesh.", "Tunnelling between branches is in the conductivity, and is left out of the shares of the heat and of the medians.", "An element's sites are numbered in the order in which the structure lists them.", "Wavevectors q are in the reciprocal axes of the conventional cell.", "The remaining notes are on the crystal's structure and ground state.", "The gap of a halide in r²SCAN is typically 25 to 35% too narrow, by our tests."], "structure": {"cell": {"a": 11.54}, "sites": [["K", "8c", 0.25, 0.25, 0.25], ["Y", "24e", 0.2599, 0, 0], ["F", "32f", 0.3879, 0.3879, 0.3879], ["F", "48h", 0, 0.1659, 0.1659]], "relaxed_in": "r²SCAN", "starting_structure": "a measured one from the Crystallography Open Database"}, "values": {"conductivity_W_per_m_K": 2.9, "isotopically_pure_conductivity_W_per_m_K": 2.9, "conductivity_in_100_nm_grains_W_per_m_K": 2.2, "frequency_below_which_heat_is_carried_in_100_nm_grains_cm-1": {"50%": 58, "90%": 204}, "percent_of_heat_by_the_lowest_three_branches_in_100_nm_grains": 63, "lattice_thermal_diffusivity_mm2_per_s": 1.1, "isochoric_heat_capacity_MJ_per_m3_K": 2.63, "heat_carriers": {"median_free_path_nm": 34, "median_speed_km_per_s": 2.9, "median_lifetime_ps": 7.5, "percent_of_heat_capacity_that_carries_half_the_heat": 0.52}, "frequency_below_which_heat_is_carried_cm-1": {"50%": 57, "90%": 160}, "percent_of_heat_by_frequency_cm-1": {"0 to 50": 41, "50 to 75": 37, "75 to 100": 4, "100 to 125": 4, "125 to 150": 3, "150 to 175": 2, "175 to 200": 2, "200 to 225": 2, "over 225": 5}, "percent_of_heat_by_branch": {"1": 28, "2": 28, "3": 15, "4": 7, "5": 1, "6": 0, "7 to 84": 20}, "modes_that_carry_the_most_heat": [{"branch": 3, "at": "q = (1/5, 1/5, 1/5)", "equivalent_wavevectors": 8, "frequency_cm-1": 59, "speed_km_per_s": 5.4, "lifetime_ps": 8.6, "percent_of_heat": 13.2}, {"branch": 1, "at": "q = (1/5, 1/5, 1/5)", "equivalent_wavevectors": 8, "frequency_cm-1": 31, "speed_km_per_s": 2.9, "lifetime_ps": 27, "percent_of_heat": 12.4}, {"branch": 2, "at": "q = (1/5, 1/5, 1/5)", "equivalent_wavevectors": 8, "frequency_cm-1": 31, "speed_km_per_s": 2.9, "lifetime_ps": 27, "percent_of_heat": 12.4}, {"branch": 4, "at": "q = (2/5, 0, 0)", "equivalent_wavevectors": 6, "frequency_cm-1": 66, "speed_km_per_s": 5.3, "lifetime_ps": 6.2, "percent_of_heat": 6.4}, {"branch": 1, "at": "q = (2/5, 2/5, 0)", "equivalent_wavevectors": 12, "frequency_cm-1": 49, "speed_km_per_s": 2.6, "lifetime_ps": 13, "percent_of_heat": 5.7}, {"branch": 2, "at": "q = (2/5, 0, 0)", "equivalent_wavevectors": 6, "frequency_cm-1": 38, "speed_km_per_s": 3.0, "lifetime_ps": 15, "percent_of_heat": 5.0}, {"branch": 1, "at": "q = (2/5, 0, 0)", "equivalent_wavevectors": 6, "frequency_cm-1": 38, "speed_km_per_s": 3.0, "lifetime_ps": 15, "percent_of_heat": 5.0}, {"branch": 2, "at": "q = (3/5, 1/5, 1/5)", "equivalent_wavevectors": 24, "frequency_cm-1": 60, "speed_km_per_s": 2.7, "lifetime_ps": 5.9, "percent_of_heat": 4.9}], "heat_capacity_weighted_anharmonic_linewidth_percent_of_frequency": 3.7, "cubic_forces_at_classical_thermal_displacements_percent_of_harmonic": 18, "four_phonon_percent_of_heat_carrying_phonons_scattering": 11, "tunnelling_percent_of_conductivity": 18}, "measured": ["Measured: thermal conductivity 3 W/(m K) (cubic, 300 K)."], "ground_state": {"method": "r²SCAN", "program": "dft", "energy_above_hull_meV_per_atom": 0, "magnetic_order": "none"}, "notes_on_the_results": {"notes": ["The conductivity would be 11% higher without four-phonon scattering, and unchanged in the relaxation-time approximation.", "Our own correction for the longest sound waves, which phono3py's mesh samples poorly, gives 20% of the conductivity.", "The grains' walls are taken to scatter every phonon. The conductivity in grains includes 0.52 W/(m K) of tunnelling, which was calculated again with the walls' scattering added to the modes' widths.", "Tunnelling isn't calculated again for the mean values without four-phonon scattering and with one isotope of each element, but is held at 0.52 W/(m K).", "By the fitted force constants, the lowest optical mode at Γ is 67 cm⁻¹, with 53% of its kinetic energy on Y and 47% on F (43% on F2); and the lowest mode of the waves that double the cell, at X, is 60 cm⁻¹, moving the atoms mostly across the wavevector, with 53% of its kinetic energy on Y and 47% on F (40% on F2). A mode can be low because its atoms are heavy, so these shares needn't show which atom is held most loosely.", "A separate calculation of its harmonic spectrum, by frozen waves, found no imaginary mode at its own wavevectors."]}, "run_times": {"this_property": ["Drawing of randomly displaced supercells: 2 s on 4 vCPUs (AMD EPYC).", "r²SCAN single point, 32 runs: from 9 s (84 atoms, 4 k-points) to 40 s (140 atoms, 2×2×2 k-mesh) on 16 vCPUs (AMD EPYC), summing to 8.4 min.", "r²SCAN DFPT permittivity and Born charges with their ground state (28 atoms, 3×3×3 k-mesh, further k-points of its own for the field's response): 13 s on 16 vCPUs (AMD EPYC).", "phono3py and FourPhonon, phonon Boltzmann transport with three-phonon scattering and randomly sampled four-phonon processes, after a fit of force constants to given forces (28 atoms, 125 three-phonon q-points): 81 s on 16 vCPUs (AMD EPYC).", "Together these used 2.7 vCPU-hours."]}}